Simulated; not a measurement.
{"formula": "NaTlF4", "space_group": "P3_121", "property": "band gap", "method": {"name": "HSE06, without phonons or spin–orbit coupling, but for the values that name the coupling", "program": "dft"}, "notes": ["The change that spin–orbit coupling makes to the gap is from HSE06 made self-consistent with it."], "values": {"band_gap_eV": 4.24, "gap_type": "indirect", "valence_top_at": "L", "conduction_bottom_at": "Γ", "least_direct_gap_eV": 4.28, "least_direct_gap_at": "Γ", "band_gap_with_spin_orbit_eV": 4.23, "gap_type_with_spin_orbit": "indirect, but nearly direct", "least_direct_gap_with_spin_orbit_eV": 4.25}, "structure": {"cell": {"a": 7.622, "c": 9.476}, "sites": [["Na", "6c", 0.1703, 0.5023, 0.3227], ["Tl", "3a", 0.1733, 0, "1/3"], ["Tl", "3a", 0.66, 0, "1/3"], ["F", "6c", 0.0051, 0.155, 0.4148], ["F", "6c", 0.0208, 0.6902, 0.4207], ["F", "6c", 0.1466, 0.4822, 0.5732], ["F", "6c", 0.1845, 0.4881, 0.072]], "relaxed_in": "r²SCAN", "starting_structure": "a calculated one from the Materials Cloud three-dimensional crystals database, as copied in the data set Massive Atomic Diversity"}, "ground_state": {"method": "r²SCAN", "program": "dft", "energy_above_hull_meV_per_atom": 0, "band_gap_eV": 3.02, "band_gap_with_spin_orbit_eV": 3.01, "magnetic_order": "none"}, "notes_on_the_results": {"on_the_method": {"known_error": "In our tests on ten ionic halides to which it gave 4 to 6 eV, HSE06 was 1.1 to 2.6 eV narrower than the measured band gap."}}, "run_times": {"this_property": ["HSE06 single point with band energies, 2 runs (36 atoms, bands at 2 k-points): 45 s (9 k-points) and 47 s (18 k-points) on 16 vCPUs (AMD EPYC).", "HSE06+SOC single point with band energies (36 atoms, 9 k-points, bands at 2 k-points): 3.8 min on 32 vCPUs (AMD EPYC).", "Together these used 2.4 vCPU-hours."]}}